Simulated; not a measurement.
{"formula": "La6TcO12", "space_group": "R-3", "property": "magnetic ordering temperature, exchange couplings and magnons", "method": {"name": "r²SCAN fit to collinear orders' energies, with a classical Monte Carlo", "program": "The DFT code and UppASD 6.0.2", "known_error": "On insulators in our tests, it came within a quarter of the measured ordering temperature for 8 of 17, and was mostly too high."}, "notes": ["These values belong to the calculated collinear order, which may well not be the real one, and another order would have others.", "The couplings are from the energies of collinear orders, with the relaxed crystal held. 6 runs were made, in cells of up to 38 atoms. The k-meshes have 36 to 50 points.", "The Curie–Weiss temperature is much rougher than an ordering temperature, and can have the wrong sign where couplings compete.", "With the same couplings, quantum spins S would have mean-field and Curie–Weiss temperatures (S + 1)/S times as large as these classical ones.", "The remaining notes are on the crystal's structure and ground state.", "r²SCAN can choose the wrong magnetic order, or give one to a crystal that really has none."], "caution": "Some of these results are doubtful; see the notes after them.", "structure": {"cell": {"a": 10.288, "c": 9.93}, "sites": [["La", "18f", 0.0484, 0.2565, 0.6489], ["Tc", "3a", 0, 0, 0], ["O", "18f", 0.0379, 0.228, 0.4048], ["O", "18f", 0.0407, 0.1762, 0.8951]], "relaxed_in": "r²SCAN", "starting_structure": "a calculated one from the Open Quantum Materials Database"}, "values": {"curie_temperature_K": null}, "ground_state": {"method": "r²SCAN", "program": "dft", "energy_above_hull_meV_per_atom": 6, "magnetic_order": "ferromagnetic", "kind_of_order_is_decided_in_this_method": false}, "notes_on_the_results": {"notes": ["The fit is too poor for any of the figures below to be given as a value. Such a misfit comes from couplings of more than two spins, from orbitals that are filled differently in different orders, or from longer couplings than could be fitted.", "They are fitted to E = −Σ J e·e over pairs of unit vectors, so a positive J favours parallel spins. There are 2 couplings, out to 8.9 Å, which take in those of longer bonds. Of the couplings, 1 is too small to tell from none, and taken as none. The fit misses the energies by 0.04 meV per spin, where those energies span 0.56 meV per spin. The spins are Tc 1.0 μB, by the orders' net moments.", "The chief couplings in meV, each with the first atom's number of such neighbours: Tc–Tc +0.09 (6 at 6.80 Å).", "All of one atom's couplings add up to: Tc +0.55 meV.", "In the model this order is stable against every small turn, so no spiral, canting or other order lies lower.", "In a classical Monte Carlo (UppASD) it orders at 1.5 K, against 2.1 K in mean field. The Curie–Weiss temperature is +2.1 K for these classical spins.", "Magnons, by UppASD's linear spin-wave theory without anisotropy: their band is 2.2 meV wide, and the stiffness D of ħω = Dq² is 8.3 meV Å², the geometric mean of three principal values that run from 6.0 to 9.7. That is an exchange stiffness A of 0.01 pJ/m.", "The remaining notes are on the crystal's structure and ground state.", "The magnetic order is undecided, since the lowest states are too close to rank with confidence.", "The gap depends on the order: in r²SCAN and on the same k-points, another state, with opposed spins and no net moment, has a gap that is 0.06 eV wider.", "Without a U, the gap in r²SCAN of a compound with moments on an open d shell can be several times too narrow."]}, "run_times": {"this_property": ["r²SCAN single point, 6 runs (38 atoms, spin-polarised): from 23 s (50 k-points) to 65 s (36 k-points) on 16 vCPUs (Intel Xeon), summing to 3.5 min.", "UppASD, classical Heisenberg Monte Carlo temperature scan with the model's ground state and spin waves (1 spin and 3 couplings per cell, supercells of some thousands of spins): 28 s on 16 vCPUs (AMD EPYC).", "Together these used 63 vCPU-minutes."]}}